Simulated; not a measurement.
{"formula": "AgAl3As2Te2", "space_group": "P-4m2", "property": "point defect", "of": {"defect": "Te vacancy"}, "method": {"name": "DD-RSH-CAM supercell at one k-point, with the atoms held where r²SCAN+rVV10 left them after a search in PBEsol, and corrected for its size", "program": "VASP 6.6.1, with our DFT code for the band gap and the permittivities, and pydefect 0.10.1 for the correction", "known_error": "Seven anion vacancies' levels were 0.2 eV from measured ones on average."}, "notes": ["Charges from +2 to −2 were calculated, in a supercell of 64 atoms whose images lie 11.7 Å apart. There, at one mean-value k-point, away from Γ, VASP relaxed 16 defect structures with PBEsol, and then, with r²SCAN+rVV10, the best at each charge that the defect held. A relaxation stops, often at its first step in the second functional, once it is predicted to gain under 4 meV more in the first or 8 meV in the second, and that gain is counted. One that runs out of steps may have up to 50 meV left. The size correction (after Kumagai and Oba) uses a static permittivity of 9.8.", "VASP then ran DD-RSH-CAM on four of the defect's structures and on the perfect cell, with the atoms held. Those are the states that were stable in r²SCAN or might become so, and the hybrid hasn't tested any other charge. The valence-band top is the perfect cell's highest level, moved by r²SCAN's step from its k-point to the true top, and the gap of 1.7 eV is DD-RSH-CAM's by our DFT code. These values leave out spin–orbit coupling, which narrows the ground state's gap by 0.03 eV. DD-RSH-CAM's share of exact exchange falls from 100% at short range to 12% at long range, which is the inverse of the crystal's electronic permittivity, and is half way between at 0.4 Å.", "Only the nearest neighbours are listed, so longer bonds may be left out.", "The remaining notes are on the crystal's structure and ground state.", "r²SCAN+rVV10 puts Cu's and Ag's filled d levels too high, so such a compound's gap is typically 0.6 to 1.1 eV too narrow, and can close."], "caution": "Some of these results are doubtful; see the notes after them.", "structure": {"cell": {"a": 4.123, "c": 12.369}, "sites": [["Ag", "1a", 0, 0, 0], ["Al", "1d", 0, 0, 0.5], ["Al", "2f", 0.5, 0.5, 0.2775], ["As", "2g", 0, 0.5, 0.3886], ["Te", "2g", 0, 0.5, 0.8522]], "relaxed_in": "r²SCAN+rVV10", "starting_structure": "a calculated one, made by putting other elements into a structure from the Materials Project or the Crystallography Open Database and relaxing it with the learned potential PET-OMat"}, "values": {"host_band_gap_eV": 1.73, "stable_charges": [0, -1, -2], "transition_levels": [{"charges": "0/-1", "above_valence_band_eV": 0.9, "below_conduction_band_eV": 0.83}, {"charges": "-1/-2", "above_valence_band_eV": 1.47, "below_conduction_band_eV": 0.26}]}, "ground_state": {"method": "r²SCAN+rVV10", "program": "our DFT code", "energy_above_hull_meV_per_atom": 32, "magnetic_order": "none"}, "notes_on_the_results": {"notes": ["As the Fermi level rises through the gap, the defect's charge goes from 0 to −1, then −2. (0/−1) lies 0.90 eV above the valence-band top and 0.83 eV below the conduction-band bottom. (−1/−2) lies 1.47 eV above the valence-band top and 0.26 eV below the conduction-band bottom. No positive state was found to be stable in the gap (though the crossing (+1/0) lies only 0.01 eV inside the valence band).", "Counting from the valence-band top, the study from r²SCAN+rVV10's energies, in HSE06's gap of 1.5 eV, has (0/−1) at 0.75 eV; (−1/−2) at 1.35 eV. That puts (0/−1) 0.78 eV and (−1/−2) 0.19 eV below HSE06's conduction-band bottom.", "At a charge of 0, one Ag atom nearby moves 2.3 Å towards the site, and then has 1 Ag at 2.63 Å, 2 Al at 2.68 to 2.71 Å and 1 Te at 2.72 Å, while one other Ag atom moves 2.3 Å towards the site. At a charge of −1, with one unpaired electron and 59% of the atoms' spin on two Al and two Ag, one Ag atom nearby moves 2.1 Å towards the site, and then has 1 Ag at 2.59 Å, 2 Al at 2.66 to 2.71 Å and 1 Te at 2.70 Å, while one other Ag atom moves 2.1 Å towards the site. At a charge of −2, one Ag atom nearby moves 2.0 Å towards the site, and then has 1 Ag at 2.56 Å, 2 Al at 2.62 to 2.68 Å and 1 Te at 2.69 Å, while one other Ag atom moves 2.0 Å towards the site.", "That near the conduction-band bottom, and at so high a charge, (−1/−2) may not lie in the gap at all, given the error of the correction for the cell's size."]}, "run_times": {"this_property": ["Our DFT code, r²SCAN DFPT permittivity and Born charges with their ground state (8 atoms, 128 k-points, 432-point k-mesh for the density and further k-points of its own for the field's response): 34 s on 16 vCPUs (AMD EPYC).", "Our DFT code, RPA@r²SCAN dielectric matrix at one q-point with its ground state (8 atoms, 4 k-points, 877 empty bands, 150 eV screening cutoff): 12 s on 16 vCPUs (AMD EPYC).", "Our DFT code, DD-RSH-CAM single point (8 atoms, 147 k-points): 93 s on 16 vCPUs (AMD EPYC).", "Our DFT code, DD-RSH-CAM's screened stand-in single point with band energies (8 atoms, 147 k-points, bands at 3 k-points): 1.9 min on 16 vCPUs (AMD EPYC).", "Our DFT code, r²SCAN single point, 2 runs (8 atoms): 10 s (50 k-points) and 10 s (243 k-points) on 4 vCPUs.", "Our DFT code, r²SCAN single point with band energies, 2 runs (8 atoms, 50 k-points): 9 s (bands at 10 k-points) and 12 s (bands at 42 k-points) on 4 vCPUs (AMD EPYC).", "Our DFT code, HSE06 single point with band energies (8 atoms, 147 k-points, bands at 3 k-points): 1.8 min on 16 vCPUs (AMD EPYC).", "Our DFT code, r²SCAN single point with band energies (8 atoms, 147 k-points, bands at 4 k-points): 8 s on 4 vCPUs (AMD EPYC).", "Our DFT code, r²SCAN DFPT Γ-point phonons, permittivity and Born charges with their ground state (8 atoms, 128 k-points, 432-point k-mesh for the density and further k-points of its own for the field's response): 54 s on 16 vCPUs (AMD EPYC).", "pydefect, finite-size charge corrections, 19 runs: 2 to 3 s each on 4 vCPUs, summing to 40 s.", "Its runs, timed or not, include those on the perfect crystal, and the semilocal search for the defect's structures."]}}